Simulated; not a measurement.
{"formula": "CuRh2S4", "space_group": "Fd-3m", "property": "Bader charges", "method": {"name": "r²SCAN, with Bader's analysis of the density", "program": "our DFT code", "known_error": "In our tests on over 100 crystals, our DFT code's and VASP's mean charges of an element differed by 0.01 e in the median, and by about 0.3 e at most, in perchlorates, where our DFT code's match a calculation with all the electrons."}, "notes": ["A Bader charge is not an oxidation state: in a salt it's usually smaller, and in an alloy it also counts how the atoms share the space.", "Our own script averages the atoms' charges, and gives any maximum of the density on a bond between two like atoms of a non-metal or metalloid to those atoms.", "Electrons between the atoms, as in an electride, count as an atom's unless the density has a maximum there."], "structure": {"origin_choice": 2, "cell": {"a": 9.804}, "sites": [["Cu", "8a", 0.125, 0.125, 0.125], ["Rh", "16d", 0.5, 0.5, 0.5], ["S", "32e", 0.2588, 0.2588, 0.2588]], "relaxed_in": "r²SCAN", "starting_structure": "a measured one from the Crystallography Open Database"}, "values": {"mean_charges_e": {"Cu": 0.61, "Rh": 0.63, "S": -0.47}, "mean_basin_volumes_Å3": {"Cu": 13.8, "Rh": 13.6, "S": 19.2}}, "ground_state": {"method": "r²SCAN", "program": "our DFT code", "energy_above_hull_meV_per_atom": 0, "magnetic_order": "none"}, "run_times": {"this_property": ["Our DFT code, r²SCAN single point with Bader charges (14 atoms, 7×7×7 k-mesh): 19 s on 4 vCPUs (AMD EPYC)."]}}